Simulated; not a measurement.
{"formula": "La3CoRu", "space_group": "P2_1/m", "property": "plasma frequency and Fermi velocity", "method": {"name": "r²SCAN", "program": "The DFT code and BoltzTraP2 26.3.1", "known_error": "In our tests on 28 metals, its plasma frequencies missed the measured ones by 13% in the median and were mostly too high, most of all in the magnets Fe and FeSn, at 1.7 and 2.6 times the measured."}, "notes": ["BoltzTraP2 interpolated the bands from 6390 irreducible k-points. The sums over the Fermi surface are at 300 K, without spin–orbit coupling. The plasma frequency is Drude's, unscreened. All electrons are taken to have one mean free path λ, which isn't calculated. Correlations that make electrons heavier are left out.", "These are the figures of the magnetic order that is given, and can change much with that order.", "The remaining notes are on the crystal's structure and ground state.", "r²SCAN puts the magnetic metals Cr, Fe and Co too low in energy beside many of their compounds, so one that has been made can seem unstable, most of all where that element is among its competing phases.", "r²SCAN can give a metal moments that are too large, or that the real one lacks, and can choose the wrong order."], "caution": "The crystal's structure or ground state is in some doubt; see the notes after the results.", "values": {"plasma_frequency_eV": 1.94, "rms_fermi_velocity_1e5_m_per_s": 2.43, "resistivity_times_mean_free_path_1e-16_ohm_m2": 33.9, "lowest_plasma_frequency_eV": 1.5, "highest_plasma_frequency_eV": 2.42, "resistivity_times_mean_free_path_along_best_axis_1e-16_ohm_m2": 23.4, "resistivity_times_mean_free_path_along_worst_axis_1e-16_ohm_m2": 51.8}, "structure": {"cell": {"a": 7.151, "b": 4.659, "c": 8.401, "beta": 114.73}, "sites": [["La", "2e", 0.0407, 0.25, 0.3591], ["La", "2e", 0.3035, 0.25, 0.9517], ["La", "2e", 0.594, 0.25, 0.6873], ["Co", "2e", 0.9876, 0.25, -0.0121], ["Ru", "2e", 0.6935, 0.25, 0.3613]], "relaxed_in": "r²SCAN", "starting_structure": "a calculated one from the Alexandria database"}, "ground_state": {"method": "r²SCAN", "program": "dft", "energy_above_hull_meV_per_atom": 82, "magnetic_order": "antiferromagnetic", "kind_of_order_is_decided_in_this_method": false}, "notes_on_the_results": {"notes": ["The plasma frequency is 2.42 eV at 6° from a, 1.79 along b and 1.50 at 6° from the normal to the ab plane, with a root mean square of 1.94. On their own k-mesh, these sums have 0.62 states per eV and atom at the Fermi level.", "The resistivity times λ is 23.4 × 10⁻¹⁶ Ω m² at 6° from a, 37.9 along b and 51.8 at 6° from the normal to the ab plane, with a harmonic mean of 33.9.", "The remaining notes are on the crystal's structure and ground state.", "The magnetic order is undecided, since the lowest states are too close to rank with confidence."]}, "run_times": {"this_property": ["r²SCAN single point with band energies, 36 runs (20 atoms, 180 k-points, spin-polarised): from 80 s (bands at 48 k-points) to 3.6 min (bands at 320 k-points) on 16 vCPUs (AMD EPYC), summing to 96 min.", "BoltzTraP2, band interpolation and Boltzmann transport, 5 runs (20 atoms): from 4 s (26 bands, 116 irreducible k-points) to 34 s (26 bands, 2,288 irreducible k-points) on 4 vCPUs (AMD EPYC), summing to 59 s.", "BoltzTraP2, band interpolation and Boltzmann transport (20 atoms, 26 bands, 6,390 irreducible k-points): 2.0 min on 32 vCPUs (AMD EPYC).", "Together these used 27 vCPU-hours."]}}